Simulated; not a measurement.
{"formula": "SrIrInGa", "space_group": "R3m", "property": "Bader charges", "method": {"name": "r²SCAN, with Bader's analysis of the density", "program": "our DFT code", "known_error": "In our tests on over 100 crystals, our DFT code's and VASP's mean charges of an element differed by 0.01 e in the median, and by about 0.3 e at most, in perchlorates, where our DFT code's match a calculation with all the electrons."}, "notes": ["A Bader charge is not an oxidation state: in a salt it's usually smaller, and in an alloy it also counts how the atoms share the space.", "Our own script averages the atoms' charges, and gives any maximum of the density on a bond between two like atoms of a non-metal or metalloid to those atoms.", "Electrons between the atoms, as in an electride, count as an atom's unless the density has a maximum there.", "The values leave out spin–orbit coupling."], "values": {"mean_charges_e": {"Sr": 1.39, "Ir": -1.54, "In": 0.01, "Ga": 0.15}, "mean_basin_volumes_Å3": {"Sr": 20.7, "Ir": 29.8, "In": 28.1, "Ga": 18.4}}, "structure": {"cell": {"a": 4.404, "c": 17.309}, "sites": [["Sr", "3a", 0, 0, 0], ["Ir", "3a", 0, 0, 0.1989], ["In", "3a", 0, 0, 0.8014], ["Ga", "3a", 0, 0, 0.5469]], "relaxed_in": "r²SCAN", "starting_structure": "a calculated one from the Alexandria database"}, "ground_state": {"method": "r²SCAN", "program": "our DFT code", "energy_above_hull_meV_per_atom": 135, "magnetic_order": "none"}, "run_times": {"this_property": ["Our DFT code, r²SCAN single point with Bader charges (4 atoms, 2,560 k-points): 38 s on 4 vCPUs (Intel Xeon)."]}}